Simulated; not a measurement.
{"formula": "MoNiPt14", "space_group": "P4/mmm", "property": "Bader charges", "method": {"name": "r²SCAN, with Bader's analysis of the density", "program": "our DFT code", "known_error": "In our tests on over 100 crystals, our DFT code's and VASP's mean charges of an element differed by 0.01 e in the median, and by about 0.3 e at most, in perchlorates, where our DFT code's match a calculation with all the electrons."}, "notes": ["Sites are numbered by element in the order of the structure's list, and are given only where an element's atoms differ by 0.05 e or more.", "A Bader charge is not an oxidation state: in a salt it's usually smaller, and in an alloy it also counts how the atoms share the space.", "Our own script averages the atoms' charges, and gives any maximum of the density on a bond between two like atoms of a non-metal or metalloid to those atoms.", "Electrons between the atoms, as in an electride, count as an atom's unless the density has a maximum there.", "The values leave out spin–orbit coupling.", "The remaining notes are on the crystal's structure and ground state.", "r²SCAN can give a metal moments that are too large, or that the real one lacks, and can choose the wrong order."], "values": {"mean_charges_e": {"Mo": 1.33, "Ni": 0.59, "Pt": -0.14}, "charges_of_unlike_sites_e": {"Pt1": -0.02, "Pt2": -0.11, "Pt3": -0.05, "Pt4": -0.22, "Pt5": -0.16}, "mean_basin_volumes_Å3": {"Mo": 11.8, "Ni": 9.9, "Pt": 15.6}}, "structure": {"cell": {"a": 5.529, "c": 7.869}, "sites": [["Mo", "1a", 0, 0, 0], ["Ni", "1c", 0.5, 0.5, 0], ["Pt", "1b", 0, 0, 0.5], ["Pt", "1d", 0.5, 0.5, 0.5], ["Pt", "2e", 0, 0.5, 0.5], ["Pt", "2f", 0, 0.5, 0], ["Pt", "8r", 0.25, 0.25, 0.2411]], "relaxed_in": "r²SCAN", "starting_structure": "a calculated one from the Alexandria database"}, "ground_state": {"method": "r²SCAN", "program": "our DFT code", "energy_above_hull_meV_per_atom": 21, "magnetic_order": "antiferromagnetic"}, "run_times": {"this_property": ["Our DFT code, r²SCAN single point with Bader charges (32 atoms, 432 k-points, spin-polarised): 3.3 min on 16 vCPUs (Intel Xeon)."]}}